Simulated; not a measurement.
{"formula": "Hf3Zr2Mn", "space_group": "Cmmm", "property": "plasma frequency and Fermi velocity", "method": {"name": "r²SCAN", "program": "The DFT code and BoltzTraP2 26.3.1", "known_error": "In our tests on 28 metals, its plasma frequencies missed the measured ones by 13% in the median and were mostly too high, most of all in the magnets Fe and FeSn, at 1.7 and 2.6 times the measured."}, "notes": ["BoltzTraP2 interpolated the bands from 713 irreducible k-points. The sums over the Fermi surface are at 300 K, without spin–orbit coupling. The plasma frequency is Drude's, unscreened. All electrons are taken to have one mean free path λ, which isn't calculated. Correlations that make electrons heavier are left out."], "values": {"plasma_frequency_eV": 3.24, "rms_fermi_velocity_1e5_m_per_s": 3.93, "resistivity_times_mean_free_path_1e-16_ohm_m2": 19.7, "lowest_plasma_frequency_eV": 2.62, "highest_plasma_frequency_eV": 3.83, "resistivity_times_mean_free_path_along_best_axis_1e-16_ohm_m2": 14.9, "resistivity_times_mean_free_path_along_worst_axis_1e-16_ohm_m2": 29.7}, "structure": {"cell": {"a": 4.885, "b": 15.39, "c": 3.273}, "sites": [["Hf", "2a", 0, 0, 0], ["Hf", "4i", 0, 0.3705, 0], ["Zr", "4j", 0, 0.1835, 0.5], ["Mn", "2c", 0.5, 0, 0.5]], "relaxed_in": "r²SCAN", "starting_structure": "a calculated one from the Alexandria database"}, "ground_state": {"method": "r²SCAN", "program": "dft", "energy_above_hull_meV_per_atom": 90, "magnetic_order": "none"}, "notes_on_the_results": {"notes": ["The plasma frequency is 3.83 eV along c, 3.17 along a and 2.62 along b, with a root mean square of 3.24. On their own k-mesh, these sums have 0.54 states per eV and atom at the Fermi level.", "The resistivity times λ is 14.9 × 10⁻¹⁶ Ω m² along c, 19.4 along a and 29.7 along b, with a harmonic mean of 19.7."]}, "run_times": {"this_property": ["r²SCAN single point with band energies (6 atoms, 360 k-points, bands at 112 k-points): 18 s on 4 vCPUs (AMD EPYC).", "r²SCAN single point with band energies, 4 runs (6 atoms, 360 k-points): from 8 s (bands at 288 k-points) to 16 s (bands at 320 k-points) on 16 vCPUs (AMD EPYC), summing to 51 s.", "BoltzTraP2, band interpolation and Boltzmann transport, 3 runs (6 atoms, 6 bands): from 3 s (112 irreducible k-points) to 4 s (713 irreducible k-points) on 4 vCPUs (AMD EPYC), summing to 10 s.", "Together these used 15 vCPU-minutes."]}}